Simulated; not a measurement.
{"formula": "La3BiS6", "space_group": "R-3", "property": "relaxed structure and formation energy", "method": {"name": "r²SCAN+rVV10", "program": "dft", "known_error": "On compounds with a large volume per atom in our tests, it missed measured formation enthalpies by 0.06 eV per atom and volumes by 1.7% on average. Its competing phases and elements may have used any of our builds. Put on one zero, their energies agreed within 0.13 meV per atom in nine of ten, but about one magnetic run in fifty ended in another state."}, "notes": ["A learned potential took the relaxation's first steps, and DFT finished it. No distortion of lower symmetry was looked for, except any that an order of spins or orbitals brings, so the crystal may be unstable against one.", "The values with spin–orbit coupling rest on a further run, with no atom moved. All the others leave it out. In our tests on four compounds of Pb, formation energies lay 0.12 eV per atom below measured enthalpies on average without the coupling, and 0.03 below with it.", "The hull is built from a list of measured and predicted phases of these elements, in the same method. Most of those were relaxed by a learned potential and then loosely by DFT, which in a few left the potential's cell as it was.", "Without spin–orbit coupling, which lowers free atoms of Tl, Pb, Bi and Po, the cohesive energy is too high.", "A label such as Bi1 counts that element's sites, in the structure's order.", "The formation energy is relative to double hcp La, rhombohedral Bi and orthorhombic S₈.", "Our list of phases has no other structure of this formula, so none was compared.", "Without spin–orbit coupling, the gap in r²SCAN+rVV10 of a compound of Pb, Bi or Po can be far wider than the real one, as it is in PbTe and Bi₂Te₃.", "With spin–orbit coupling a gap in r²SCAN+rVV10 is usually too narrow, so it needn't be nearer the real one than the gap without."], "structure": {"cell": {"a": 11.995, "c": 14.15}, "sites": [["La", "18f", 0.0471, 0.2689, 0.2036], ["Bi", "3a", 0, 0, 0], ["Bi", "3b", 0, 0, 0.5], ["S", "18f", 0.0222, 0.2124, 0.4009], ["S", "18f", 0.031, 0.1912, 0.876]], "relaxed_in": "r²SCAN+rVV10", "before_relaxation": {"source": "a calculated one from the Alexandria database", "space_group": "R-3", "cell": {"a": 12.055, "c": 14.245}, "sites": [["La", "18f", 0.0464, 0.2685, 0.2041], ["Bi", "3a", 0, 0, 0], ["Bi", "3b", 0, 0, 0.5], ["S", "18f", 0.024, 0.2149, 0.4018], ["S", "18f", 0.0306, 0.1907, 0.8745]]}}, "values": {"formation_energy_eV_per_atom": -1.945, "energy_above_hull_meV_per_atom": 78, "cohesive_energy_eV_per_atom": 5.31, "band_gap_eV": 2.59, "gap_is_direct": false, "least_direct_gap_eV": 2.71, "density_g_per_cm3": 4.62, "volume_Å3_per_atom": 29.39, "magnetic_order": "none", "formation_energy_with_spin_orbit_eV_per_atom": -1.908, "band_gap_with_spin_orbit_eV": 1.96, "least_direct_gap_with_spin_orbit_eV": 2.12, "dimensions_of_bonding": 3, "is_polar": false, "nearest_neighbours_Å": {"Bi–S": 2.76, "La–S": 2.85}, "neighbours": {"La": "6 S at 2.85 to 2.95 Å", "Bi1": "6 S at 2.76 Å [BiS₆ octahedron, angles 84 to 96°]", "Bi2": "6 S at 2.80 Å [BiS₆ octahedron, angles 83 to 97°]", "S1": "1 Bi at 2.80 Å and 3 La (1 at 2.85, 1 at 2.91 and 1 at 2.95 Å)", "S2": "1 Bi at 2.76 Å and 3 La (1 at 2.86, 1 at 2.87 and 1 at 2.92 Å)"}, "lowest_mixture_of_other_formulas": [{"formula": "La2S3", "space_group": "Pnma", "share_of_atoms": 0.5, "formation_energy_eV_per_atom": -2.538, "structure_is_from": "the Materials Project"}, {"formula": "LaBiS3", "space_group": "P2_1/m", "share_of_atoms": 0.5, "formation_energy_eV_per_atom": -1.506, "structure_is_by_analogy": true}], "energy_above_that_mixture_meV_per_atom": 78}, "notes_on_the_results": {"notes": ["Through its 6 S, La shares edges with 4 La and 2 Bi, and corners with 4 La (La–S–La 126 to 127°) and 2 Bi. Through its 6 S, each Bi shares edges with 6 La, and corners with 6 La.", "The relaxed crystal is itself among the listed phases, one from Alexandria.", "No moments survive from a start with parallel spins.", "The band gap is indirect, from the zone-boundary point k = (0.5, 0.5, 0) to Γ. The least direct gap lies at the zone-boundary point k = (0.5, 0.5, 0). Here k is in the reciprocal axes of the conventional cell."]}, "run_times": {"relaxation_and_ground_state": ["The learned potential PET-MAD, first guess at the structure, which DFT may not use (20 atoms): 8 s on 4 vCPUs (AMD EPYC).", "r²SCAN+rVV10 single point, 2 runs (20 atoms): 10 s (81 k-points) and 11 s (3×3×3 k-mesh, spin-polarised) on 16 vCPUs (AMD EPYC).", "r²SCAN+rVV10 single point (20 atoms, 3×3×3 k-mesh): 14 s on 4 vCPUs (AMD EPYC).", "r²SCAN+rVV10 relaxation (20 atoms, 3×3×3 k-mesh, 5 steps): 11 s on 16 vCPUs (AMD EPYC).", "r²SCAN+rVV10 single point with band energies, 2 runs (20 atoms, 3×3×3 k-mesh): 11 s (bands at 12 k-points) and 12 s (bands at 35 k-points) on 16 vCPUs (AMD EPYC).", "r²SCAN+rVV10+SOC single point with band energies, 2 runs (20 atoms, 3×3×3 k-mesh): 24 s (bands at 10 k-points) and 25 s (with a search for the band edges over many further k-points) on 16 vCPUs (AMD EPYC).", "Together these used 29 vCPU-minutes."]}}